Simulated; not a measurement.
{"formula": "TaNb6Ga", "space_group": "Pm-3", "property": "electric field gradients and quadrupole couplings", "method": {"name": "r²SCAN", "program": "dft", "known_error": "In our tests on 74 crystals, 83 quadrupole couplings of various elements lay typically 10% from the measured ones, and within 25% four times in five, though small ones can be far off."}, "notes": ["The gradients are for atoms at rest. Vzz is the tensor's principal value of largest size. A coupling is the size of eQVzz/h, for the isotope's tabulated quadrupole moment Q (Stone, IAEA, INDC(NDS)-0833, 2021).", "Spin–orbit coupling is left out, which can move the gradients at and beside Ta. In our tests it moved some heavy elements' by next to nothing, and Bi's in Bi₂Se₃ by over half."], "values": {"sites": {"Ta": {"Vzz_1e21_V_per_m2": 0.0}, "Nb": {"Vzz_1e21_V_per_m2": 12.6, "asymmetry": 0.75, "Vzz_axis": "along ⟨100⟩ (towards a neighbouring Nb)", "isotope": "93Nb", "quadrupole_coupling_size_MHz": 97.4, "highest_NQR_line_MHz": 15.5}, "Ga": {"Vzz_1e21_V_per_m2": 0.0}}}, "structure": {"cell": {"a": 5.222}, "sites": [["Ta", "1a", 0, 0, 0], ["Nb", "6f", 0.247, 0, 0.5], ["Ga", "1b", 0.5, 0.5, 0.5]], "relaxed_in": "r²SCAN", "starting_structure": "a calculated one from the Alexandria database"}, "ground_state": {"method": "r²SCAN", "program": "dft", "energy_above_hull_meV_per_atom": 0, "magnetic_order": "none"}, "notes_on_the_results": {"notes": ["By Löwdin's projections, Nb's d orbitals hold 4.34 electrons, and dxy + dx²−y² − (dxz + dyz)/2 − dz² is −0.16, with z along the axis of Vzz. These counts move charge from anions to cations, so they compare only between sites with like neighbours, and to about 0.03 electron. A positive imbalance makes Vzz more positive, but uneven p orbitals, which aren't counted, often outweigh it."]}, "run_times": {"this_property": ["r²SCAN single point with electric field gradients (8 atoms, 2,662 k-points): 8 s on 16 vCPUs (AMD EPYC).", "r²SCAN single point with electric field gradients (8 atoms, 1,372 k-points): 18 s on 4 vCPUs (AMD EPYC).", "r²SCAN single point (8 atoms, 686 k-points): 13 s on 4 vCPUs (AMD EPYC).", "Together these used 4.2 vCPU-minutes."]}}